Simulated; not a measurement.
{"formula": "K2Li4UO6", "space_group": "P-3m1", "property": "elastic stiffness", "method": {"name": "r²SCAN, from the stresses under small strains with the atoms relaxed, at 0 K", "program": "dft", "known_error": "In our tests of r²SCAN on semiconductors and insulators without moments, the bulk modulus was typically 6% from the measured one (167 crystals), and the shear modulus 4%, mostly too high (57)."}, "notes": ["The values leave out spin–orbit coupling.", "The remaining notes are on the crystal's structure and ground state.", "Where empty 5f levels set the gap, that in r²SCAN can be far narrower than a hybrid functional's, and we haven't tested it against measurement.", "With spin–orbit coupling a gap in r²SCAN is usually too narrow, so it needn't be nearer the real one than the gap without."], "caution": "Some of these results are doubtful; see the notes after them.", "structure": {"cell": {"a": 6.038, "c": 5.587}, "sites": [["K", "2d", "1/3", "2/3", 0.0387], ["Li", "1a", 0, 0, 0], ["Li", "3f", 0.5, 0, 0.5], ["U", "1b", 0, 0, 0.5], ["O", "6i", 0.1648, 0.8352, 0.7064]], "relaxed_in": "r²SCAN", "starting_structure": "a calculated one from the Materials Project"}, "values": {"bulk_modulus_GPa": null, "shear_modulus_GPa": null, "young_modulus_GPa": null, "poisson_ratio": null, "elastically_stable": null, "elastic_constants_GPa": null, "density_g_per_cm3": 4.14}, "ground_state": {"method": "r²SCAN", "program": "dft", "energy_above_hull_meV_per_atom": 155, "magnetic_order": "none"}, "notes_on_the_results": {"notes": ["A strain of about 1% moves atoms by up to 0.44 Å, and that cell ends about 9 meV per atom below the relaxed crystal. So the crystal is unstable, or only a small barrier keeps it from a lower structure, and there are no reliable elastic constants. Atoms of the site O move furthest, one of them roughly along [01−2], under the strain ε₃ = +1%, ε₄ = −1.5% (x along a and y in the plane of a and b).", "A linear fit to the stresses all the same gives, in GPa, C₁₁ = 139, C₁₂ = 37.6, C₁₃ = −14.3, C₃₃ = 86.7, C₄₄ = −48.9, C₁₄ = −15.7 (atoms relaxed under strains of about 1%, x along a and y in the plane of a and b). By those the crystal would be mechanically unstable, but such a fit can't show that it is. These numbers may be far off, and don't count as results.", "That fit includes the lower structure's stress, so its numbers aren't this crystal's."]}, "run_times": {"this_property": ["r²SCAN relaxation in a fixed cell for the elastic constants, 4 runs (13 atoms, 150 k-points): from 19 s (8 steps) to 22 s (9 steps) on 16 vCPUs (AMD EPYC), summing to 80 s."]}}